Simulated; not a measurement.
{"formula": "RbNiCoCl6", "space_group": "P312", "property": "refractive index and optical absorption", "method": {"name": "r²SCAN+U+rVV10 by independent particles, moved to HSE06's gap, without excitons, local fields, phonons or spin–orbit coupling", "program": "dft", "known_error": "In our test on pyrite, in which so large a shift was set by d levels, this method put the edge of absorption over 1 eV too high."}, "notes": ["In a magnet one shift for all transitions is crude, and those within an ion's own shell, which colour many such crystals, are missing.", "The onsets share the error of HSE06's gap. In our tests on 44 magnetic insulators of 3d metals, HSE06 missed the measured gap, mostly an edge of absorption, by 0.7 eV on average, and was usually too wide.", "Coordinates of k are in the reciprocal axes of the conventional cell.", "The remaining notes are on the crystal's structure and ground state.", "In our tests on five chlorides and bromides, the gap in r²SCAN with a U was up to 1.5 eV too narrow.", "r²SCAN+U+rVV10 can choose the wrong magnetic order, or give one to a crystal that really has none."], "caution": "Some of these results are doubtful; see the notes after them.", "structure": {"cell": {"a": 6.042, "c": 7.34}, "sites": [["Rb", "1a", 0, 0, 0], ["Ni", "1d", "1/3", "2/3", 0.5], ["Co", "1f", "2/3", "1/3", 0.5], ["Cl", "6l", 0.3712, 0.0152, 0.6789]], "relaxed_in": "r²SCAN+U+rVV10 (U = 2.4 eV on Ni and 2.3 eV on Co)", "starting_structure": "a calculated one from the Alexandria database"}, "values": {"refractive_index_at_long_wavelengths": 1.85, "electronic_permittivity": 3.41, "refractive_index_at_589_nm": 1.92, "refractive_index_at_589_nm_by_polarisation": {"across c": 1.95, "along c": 1.87}, "birefringence_at_long_wavelengths": 0.057, "birefringence_at_589_nm": 0.078, "abbe_number": 14, "onset_of_direct_absorption_at_1_per_μm_eV": 3.33, "onset_above_band_gap_eV": 0.08, "onset_of_direct_absorption_at_10_per_μm_eV": 3.57, "direct_absorption_at_589_nm_per_μm": 0, "efficiency_of_an_ideal_solar_cell_0.5_μm_thick_by_direct_absorption_percent": 2.0}, "ground_state": {"method": "r²SCAN+U+rVV10", "program": "dft", "energy_above_hull_meV_per_atom": 84, "magnetic_order": "ferromagnetic", "kind_of_order_is_decided_in_this_method": false}, "notes_on_the_results": {"notes": ["The shift to HSE06's gap, of 1.07 eV, is probably set by d or f levels. It would then be false for the other transitions, and this spectrum far from the real one.", "Every transition is moved up by 1.07 eV, which makes the least direct gap 3.31 eV, as in HSE06. The band gap in HSE06 is 3.25 eV, and without a phonon or the flip of a spin nothing is absorbed between the two.", "The transition across r²SCAN+U+rVV10's least direct gap, at a point near k = (0.32, 0.32, 0.07), is forbidden or nearly so: its Kane energy 2|p|²/m is under 0.01 eV. The first transition at that point whose mean Kane energy is 1 eV or more lies 2.69 eV higher.", "The polarisations' onsets lie close together: their spread, from where one reaches 1 per μm to where all do, is 0.01 eV.", "Up to 10 eV, the mean ε₂, smoothed by 0.1 eV, has peaks of 2.3 at 3.7 eV, 3.5 at 4.6 eV, 2.4 at 5.6 eV and 1.9 at 6.3 eV.", "If this gap lies between the filled and the empty d levels of Co, HSE06 may overstate it, since in pyrite it sets such levels over 1 eV farther apart than GW does (Zhang and Jiang, 2021, Front. Chem. 9, 747972). The onsets would then be too high, and the index too low.", "The remaining notes are on the crystal's structure and ground state.", "The magnetic order is undecided, since the lowest states are too close to rank with confidence."]}, "run_times": {"this_property": ["HSE06 single point with band energies (9 atoms, 36 k-points, bands at 7 k-points, spin-polarised): 1.8 min on 16 vCPUs (Intel Xeon).", "r²SCAN+U+rVV10 single point with independent-particle optics (9 atoms, 144 k-points, 97 bands, k·p interpolation between the k-points, spin-polarised): 37 s on 16 vCPUs (Intel Xeon).", "r²SCAN+U+rVV10 single point with independent-particle optics (9 atoms, 144 k-points, 1 k-point for the optics, 27 empty bands, spin-polarised): 74 s on 16 vCPUs (Intel Xeon).", "Together these used 58 vCPU-minutes."]}}